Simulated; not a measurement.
{"film": "amorphous In–Ti oxide (In:Ti = 5:1)", "defect": "one added H", "series": "Added H atoms in amorphous In–Ti oxide (In:Ti = 5:1), from site to site", "method": "Plane-wave PAW DFT in our DFT code, at the one k-point (¼, ¼, ¼) and at the film's own fixed lattice. r²SCAN found the structures, with the middle of a smooth cutoff at 330 eV in the searches and then at 540 eV. HSE06, DD-PBE0 and HISS are single points at those structures, at 510 eV. DD-PBE0 has 1/ε∞ = 0.24 of exact exchange, by the film's calculated ε∞, and HISS is a double range-separated hybrid. An even number of electrons was relaxed without spin, and then tested for a lower magnetic state in r²SCAN, but in the hybrids' single points only at saddles with a narrow gap, and where Ti has about a fifth or more of r²SCAN's highest filled level. \"HSE06, relaxed\" is no single point, but has each structure converged again in HSE06. At each charge DFT relaxed starting structures about the site, and for a full shell that stayed there a learned potential proposed more. The lowest form at the site was taken, which needn't be the lowest in the cell. Where hops were searched, it then settled, step by step, into any lower minimum that it reaches with its electrons kept, either over less than 0.2 eV or, if that minimum is no hop away, by a way no higher than its lowest hop. Values are for the settled form unless they say otherwise. No search was made for single electrons on one or two Ti ions, which r²SCAN may not hold. H was searched throughout one sphere, of radius 3.5 Å about an O, so its forms lie at different places. At +1 it's a hydroxyl. At −1 it was searched as H⁻ on metal, and separately as a hydroxyl beside two electrons that metals trap within 4.2 Å of the H, and a level takes the lower of those in each method unless it says otherwise. That second search mostly began by drawing two metals together as the O between them made way, or by making room for a lone pair on any Sn, Sb or Ge. It had no learned potential, hops or settling, so how fast its form arises is unknown, and charge 0 wasn't started from it. A hop moves an O or H by over 1.5 Å to another site, or changes what an H is bonded to. It keeps any trapped electrons at every minimum and saddle on its way, and in r²SCAN has a barrier back of at least 0.15 eV. Its barrier is r²SCAN's highest saddle over the start, with no zero-point energy or correction for images. Where it has several, those within 0.1 eV of that one were tested too, and some lower ones, as where its prefactor is large. Its rate adds the waiting time over any of them that lengthens the wait by a quarter or more in some method. An untested one may still be the slowest. A rate is along that one way, and counts no time in any minimum but the start. A hop's end may fall further. A single hop may be undone, so these aren't the activation energies of diffusion. Climbing-image nudged elastic bands (NEBs) ran towards the likeliest neighbouring minima. A saddle was sought at each hump, and any that converged was relaxed down both sides, until saddles, or NEBs with no hump, joined the two ends, or a few rounds had run. The lowest hops found are given, with each sort of end in turn. Rates are from harmonic transition-state theory with quantum modes and no thermal expansion, times Skodje and Truhlar's tunnelling factor for a parabolic barrier. A prefactor is one saddle's rate divided by exp(−barrier/kT), so it includes the zero-point energy, which the barrier leaves out. Every method's rate has r²SCAN's prefactor, in which any other mode within 15 cm⁻¹ of zero counts as 15. The modes are the whole cell's, at the lower cutoff. Structures and charges are r²SCAN's. A metal counts as bonded to O and to H within 2.65 and 2.45 Å for In and 2.55 and 2.3 Å for Ti. A bond to O is broken or made if it passes that by 0.15 Å on both sides. Coordinates are in Å from the O, the vacant site, the H or the middle of two H.", "film's_making": "The film is modelled by 6 cubic and periodic cells of 155 atoms, with no surface and no hydrogen of their own. They're fully oxidised (In at +3, Ti at +4), so no cation dopes them, and they have no carriers. A learned potential cooled each from a melt, at 30 K/ps from 1,900 to 700 K, at no pressure. Its cations began mixed at random, and cells so small can't show whether they would separate. 1 more of this film's cells was dropped for beginning to crystallise. r²SCAN relaxed the cells to zero pressure, though a cube keeps a shear stress, mostly of 1 to 2 GPa, and aged them: it put a vacancy (neutral, and +2) or a proton at each O, or a hydride beside each metal atom, relaxed, undid that and relaxed again, and kept forms that were over 0.04 eV lower with no O–O or metal–metal bond. A wider search can still find lower ones. A sputtered or ALD film isn't made so, and its structure may differ.", "known_errors": "A random sample of defects was repeated, across some tens of amorphous oxides of In or Sn with various other cations. At the same structures, 55 r²SCAN barriers differed in VASP by 0.04 eV (root mean square; 5% of their mean). Against the RPA at the same structures, 227 barriers differed by 14% of their mean in r²SCAN, 8% in HSE06, 7% in DD-PBE0 and 18% in HISS (root mean squares). On average r²SCAN's were 7% lower, and HISS's 7% higher. The following tests are of the same methods in amorphous In–Ga–Zn oxides, and not in this film. At 34 sites r²SCAN's search was repeated with twice the effort and another seed. Of their 50 lowest barriers, 37 stayed within 0.05 eV. The rest moved by a median of 24%, and three several-fold, mostly as the defect began in another form. At the full cutoff and with opposite finite differences, 12 hops' r²SCAN prefactors moved by 0.08 of a decade (root mean square; 20%), but the harmonic approximation itself wasn't tested. Converged again in cells eight times as large, in r²SCAN at the lower cutoff, 61 barriers moved by 0.10 eV (root mean square; 12% of their mean), and most where the defect rearranges the film widely. Nine more had saddles whose filled level lay over r²SCAN's conduction edge or within 0.3 eV of it, and at least four of those ionised. Even with their electrons kept at the defect, the nine fell by 25% on average (17% in HSE06 at those structures), and two by over 75%. ", "lab_check": "Nothing that this method gives for defects in this film has been checked against measurements. Against six measured amorphous oxides with Sn or Mg, HSE06's gaps were on average 31% too narrow, and HISS's and DD-PBE0's 12 and 15% off (root mean squares). What follows is of the same method in oxides of In, Ga and Zn alone. We found no measurement of single hops in a film, or of H⁻'s, so only H⁺'s long-range diffusion was tested. For H⁺ in crystalline In₂O₃, HSE06's diffusivity at 450 °C was 6 times the measured one, within our bar of 30 times, but its activation energy was 44% (0.21 eV) too high, which misses our bar of 25%. In amorphous InGaZnO₄, HSE06's diffusivity (a geometric mean of eight cells) was off from four measured ones by a factor of 12 (from the logarithms' root mean square), within the bar of 30, being about 12 times too low at 100 °C and 19 times too high at 400. Its activation energy was 54% (0.44 eV) over the slope through those four, which misses the bar of 25%, and the other methods' were 46 to 68% over. The search was widened after the first comparison, in which HSE06 had a factor of 14 and 61%. The four are from one study, by way of a later paper's figure, of films rich in H whose ratio we took to be 1:1:1, and don't lie on one line: deuterium's slope up to 200 °C is 0.89 eV, and H's from 300 °C is 1.29. In crystalline ZnO, where we set no bar as measured slopes disagree, HSE06's diffusivity at 300 °C was about 85 times two measured ones, which traps may lower. Models of films' anneals and transistors' drift that were built on like calculations have missed their tests against measurements.", "cell": {"atoms": "In50 Ti10 O95", "side_Å": 12.68, "film's_density_g/cm³": 6.37}, "site": "cell 6, site 74, an O that was chosen at random, apart from its cell's others", "charges": [{"charge": "+1", "start": {"hydrogen_is": "a hydroxyl", "hydrogen": [{"nearest_O_Å": 1.025, "next_O_Å": 1.5, "between_those_O_Å": 2.52, "nearest_O's_metals": "In at 2.15 Å (6 O), In at 2.21 Å (6 O), In at 2.32 Å (6 O)", "Bader_charge_e": 0.62}]}, "search": "29 relaxations at neighbouring places, 39 NEBs and 41 saddles", "hops": [{"hop": "the proton moves to another O", "saddles_on_the_way": 1, "H_moves_Å": [2.84], "film's_change": {"furthest_move": "O by 0.81 Å", "move_over_0.5_Å": "3 O and 1 In", "bonds_broken": "3 In–O", "bonds_made": "2 In–O"}, "saddle": {"its_unstable_mode_moves_most": "H", "hydrogen": [{"nearest_O_Å": 1.171, "next_O_Å": 1.34, "between_those_O_Å": 2.45, "nearest_O's_metals": "In at 2.10 Å (6 O), In at 2.15 Å (6 O), In at 2.20 Å (5 O)", "Bader_charge_e": 0.61}], "atoms_within_3.5_Å_of_the_moving_H_xyz": "H 0.00 0.00 0.00; O 0.98 -0.63 -0.03; O -0.74 1.09 0.26; In 1.71 1.25 0.72; O -1.76 -1.48 0.87; O 0.85 0.22 2.41; In -1.45 0.14 2.12; O -0.54 -1.01 -2.41; In 1.54 -1.31 -1.94; In -2.26 -1.51 -1.18; In 1.63 -2.48 0.98; O 1.51 2.65 -0.82; In -2.26 2.09 -0.89", "imaginary_wavenumber_cm⁻¹": 1057}, "end": {"hydrogen_is": "a hydroxyl", "hydrogen": [{"nearest_O_Å": 1.013, "next_O_Å": 1.65, "between_those_O_Å": 2.66, "nearest_O's_metals": "In at 2.16 Å (6 O), In at 2.18 Å (5 O), In at 2.23 Å (5 O)", "Bader_charge_e": 0.62}]}, "end_over_the_start_eV": {"r²SCAN": 0.22, "HSE06": 0.19, "DD-PBE0": 0.2, "HISS": 0.09, "HSE06, relaxed": 0.19}, "barrier_eV": {"r²SCAN": 1.03, "HSE06": 1.06, "DD-PBE0": 1.06, "HISS": 1.08, "HSE06, relaxed": 1.06}, "barrier's_range_across_methods": {"eV": 0.05, "percent_of_their_mean": 5}, "repeats": [{"method": "r²SCAN in VASP 6.6.1, with its usual PAW potentials (In_d, Ti_sv, O and H), at 600 eV and at the same k-point and structures. Where a filled level lies within 0.5 eV of the conduction edge, the lower of a singlet and a triplet is taken. A charged cell's PBEsol start warns of BRMIX, as it begins from neutral atoms.", "barrier_eV": 1.04}], "zero-point_change_eV": -0.1, "rates": {"100 °C": {"prefactor_THz": 360.0, "log10_of_the_rate_per_second": {"r²SCAN": 0.7, "HSE06": 0.2, "DD-PBE0": 0.2, "HISS": -0.1, "HSE06, relaxed": 0.2}, "range_in_decades": 0.7, "H's_rate_over_D's": 4.1}, "250 °C": {"prefactor_THz": 120.0, "log10_of_the_rate_per_second": {"r²SCAN": 4.2, "HSE06": 3.9, "DD-PBE0": 3.9, "HISS": 3.7, "HSE06, relaxed": 3.8}, "range_in_decades": 0.5, "H's_rate_over_D's": 2.5}, "400 °C": {"prefactor_THz": 75.0, "log10_of_the_rate_per_second": {"r²SCAN": 6.2, "HSE06": 5.9, "DD-PBE0": 5.9, "HISS": 5.8, "HSE06, relaxed": 5.9}, "range_in_decades": 0.4, "H's_rate_over_D's": 2.0}}}, {"hop": "the proton moves to another O", "saddles_on_the_way": 1, "at_the_highest": "H turns on its O", "H_moves_Å": [3.45], "film's_change": {"furthest_move": "O by 0.77 Å", "move_over_0.5_Å": "2 O and 3 In", "bonds_broken": "2 In–O", "bonds_made": "2 In–O"}, "saddle": {"its_unstable_mode_moves_most": "H", "hydrogen": [{"nearest_O_Å": 0.978, "next_O_Å": 2.02, "between_those_O_Å": 2.62, "nearest_O's_metals": "In at 2.24 Å (6 O), In at 2.25 Å (6 O), In at 2.38 Å (6 O)", "Bader_charge_e": 0.54}], "atoms_within_3.5_Å_of_the_moving_H_xyz": "H 0.00 0.00 0.00; O 0.91 0.35 -0.10; O -1.45 1.32 0.47; In -0.38 1.38 -1.60; In 1.00 -1.05 1.66; O -1.02 -0.60 -1.98; O 0.65 -2.49 0.23; In 0.54 2.27 1.25; O 0.60 0.78 2.68; In 0.10 -2.41 -1.79; O -1.28 -1.47 2.33; O 0.60 3.16 -0.77; In -2.59 0.22 2.15", "imaginary_wavenumber_cm⁻¹": 186}, "end": {"hydrogen_is": "a hydroxyl", "hydrogen": [{"nearest_O_Å": 0.967, "next_O_Å": 2.63, "between_those_O_Å": 3.53, "nearest_O's_metals": "In at 2.22 Å (5 O), In at 2.24 Å (5 O), In at 2.35 Å (6 O)", "Bader_charge_e": 0.55}]}, "end_over_the_start_eV": {"r²SCAN": 0.28, "HSE06": 0.18, "DD-PBE0": 0.19, "HISS": 0.03, "HSE06, relaxed": 0.19}, "barrier_eV": {"r²SCAN": 1.05, "HSE06": 1.02, "DD-PBE0": 1.02, "HISS": 0.98, "HSE06, relaxed": 1.04}, "barrier's_range_across_methods": {"eV": 0.07, "percent_of_their_mean": 7}, "zero-point_change_eV": 0.02, "rates": {"100 °C": {"prefactor_THz": 5.9, "log10_of_the_rate_per_second": {"r²SCAN": -1.4, "HSE06": -0.9, "DD-PBE0": -1.0, "HISS": -0.4, "HSE06, relaxed": -1.2}, "range_in_decades": 0.9, "H's_rate_over_D's": 0.9}, "250 °C": {"prefactor_THz": 9.0, "log10_of_the_rate_per_second": {"r²SCAN": 2.9, "HSE06": 3.2, "DD-PBE0": 3.1, "HISS": 3.5, "HSE06, relaxed": 3.0}, "range_in_decades": 0.7, "H's_rate_over_D's": 0.9}, "400 °C": {"prefactor_THz": 12.0, "log10_of_the_rate_per_second": {"r²SCAN": 5.2, "HSE06": 5.5, "DD-PBE0": 5.4, "HISS": 5.7, "HSE06, relaxed": 5.3}, "range_in_decades": 0.5, "H's_rate_over_D's": 1.0}}}, {"hop": "the proton moves to another O", "saddles_on_the_way": 1, "H_moves_Å": [3.04], "film's_change": {"furthest_move": "O by 0.78 Å", "move_over_0.5_Å": "3 O and 1 In", "bonds_broken": "2 In–O", "bonds_made": "2 In–O"}, "saddle": {"its_unstable_mode_moves_most": "H", "hydrogen": [{"nearest_O_Å": 1.179, "next_O_Å": 1.32, "between_those_O_Å": 2.43, "nearest_O's_metals": "In at 2.16 Å (5 O), In at 2.17 Å (6 O), In at 2.30 Å (5 O)", "Bader_charge_e": 0.59}], "atoms_within_3.5_Å_of_the_moving_H_xyz": "H 0.00 0.00 0.00; O -0.48 -1.02 0.36; O 0.17 1.31 0.07; In -0.46 0.38 2.02; In -1.17 -1.33 -1.66; O 2.46 -0.57 -0.25; In 2.38 1.40 0.38; O 1.79 0.42 2.17; O -2.20 0.51 -1.75; O 0.63 -0.80 -2.71; In -1.31 2.34 -1.18; In -0.55 -3.24 0.94", "imaginary_wavenumber_cm⁻¹": 1101}, "end": {"hydrogen_is": "a hydroxyl", "hydrogen": [{"nearest_O_Å": 1.022, "next_O_Å": 1.6, "between_those_O_Å": 2.62, "nearest_O's_metals": "In at 2.17 Å (6 O), In at 2.23 Å (5 O), In at 2.25 Å (5 O)", "Bader_charge_e": 0.62}]}, "end_over_the_start_eV": {"r²SCAN": 0.22, "HSE06": 0.26, "DD-PBE0": 0.26, "HISS": 0.26, "HSE06, relaxed": 0.28}, "barrier_eV": {"r²SCAN": 1.21, "HSE06": 1.19, "DD-PBE0": 1.19, "HISS": 1.16, "HSE06, relaxed": 1.19}, "barrier's_range_across_methods": {"eV": 0.05, "percent_of_their_mean": 4}, "zero-point_change_eV": -0.08, "rates": {"100 °C": {"prefactor_THz": 130.0, "log10_of_the_rate_per_second": {"r²SCAN": -2.2, "HSE06": -1.9, "DD-PBE0": -2.0, "HISS": -1.6, "HSE06, relaxed": -2.0}, "range_in_decades": 0.6, "H's_rate_over_D's": 4.3}, "250 °C": {"prefactor_THz": 45.0, "log10_of_the_rate_per_second": {"r²SCAN": 2.0, "HSE06": 2.2, "DD-PBE0": 2.2, "HISS": 2.5, "HSE06, relaxed": 2.2}, "range_in_decades": 0.4, "H's_rate_over_D's": 2.6}, "400 °C": {"prefactor_THz": 28.0, "log10_of_the_rate_per_second": {"r²SCAN": 4.4, "HSE06": 4.6, "DD-PBE0": 4.5, "HISS": 4.8, "HSE06, relaxed": 4.5}, "range_in_decades": 0.3, "H's_rate_over_D's": 2.1}}}], "notes": ["It also shifts to and from a neighbouring place, over less than 0.2 eV and with too low a barrier back to count as a hop."]}, {"charge": "−1", "start": {"hydrogen_is": "H on metal", "hydrogen": [{"nearest_O_Å": 2.433, "its_metals": "In at 1.87 Å (5 O), In at 2.08 Å (5 O)", "Bader_charge_e": -0.48}]}, "search": "40 relaxations at neighbouring places, 15 NEBs and 20 saddles", "ionising": "It can give electrons to the conduction band, as it becomes a hydroxyl. In r²SCAN the lowest such way found has its top 0.64 eV over the start. That is only an upper bound, and has no rate, since the band lies well over its true edge at this k-point.", "hops": "None with a converged saddle and its electrons trapped all the way was found within about 2.5 eV, which doesn't show that there is none."}], "note_on_the_runs": "A run of rough relaxations has up to four, with the time of all and the steps of the longest.", "run_times": ["rough r²SCAN relaxations of a search, in our DFT code, 20 runs (156 atoms): 115 to 2,206 s each on 4 vCPUs (AMD EPYC, Intel Xeon).", "rough r²SCAN bands, with their saddles and descents, in our DFT code, 54 runs (156 atoms): 165 to 8,115 s each on 4 vCPUs (AMD EPYC, Intel Xeon).", "r²SCAN saddle search and single point, in our DFT code, 4 runs (156 atoms): 571 to 1,600 s each on 8 vCPUs (Intel Xeon).", "single points in HSE06, DD-PBE0, HISS, with the search for lower states, in our DFT code, 5 runs (156 atoms): 43 to 65 s each on one H100.", "HSE06 saddle search and single point, in our DFT code, 3 runs (156 atoms): 28 to 34 s each on one H100.", "r²SCAN relaxation and single point, in our DFT code, 3 runs (156 atoms): 483 to 731 s each on 8 vCPUs (Intel Xeon).", "HSE06 relaxation and single point, in our DFT code, 3 runs (156 atoms): 22 to 31 s each on one H100.", "the whole cell's rough r²SCAN force constants, by finite differences, in our DFT code, 4 runs (156 atoms): 161 to 186 s each on one H100.", "single points in HSE06, DD-PBE0, HISS, with the search for lower states, in our DFT code (156 atoms): 904 s on 16 vCPUs (AMD EPYC)."]}